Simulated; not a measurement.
{"formula": "C7H5CdN3S2", "space_group": "P2_1/c", "property": "refractive index and optical absorption", "method": {"name": "r²SCAN+rVV10 by independent particles, moved to HSE06's gap, without excitons, local fields, phonons or spin–orbit coupling", "program": "dft", "known_error": "In our tests on 54 crystals with direct gaps over 1.2 eV, it missed the refractive index measured below the gap by 3% on average, while Abbe numbers were about a quarter too high, and absorption near the edge was often only half the measured."}, "notes": ["Local fields would lower the index and the absorption most for light polarised perpendicular to its chains.", "Coordinates of k are in the reciprocal axes of the conventional cell.", "The remaining notes are on the crystal's structure and ground state.", "The gap in r²SCAN+rVV10 is typically 20 to 30% too narrow, by our tests."], "values": {"refractive_index_at_long_wavelengths": 1.86, "electronic_permittivity": 3.45, "refractive_index_at_589_nm": 1.91, "refractive_index_at_589_nm_by_polarisation": {"perpendicular to the ab plane": 1.72, "along b": 1.82, "along a": 2.15}, "birefringence_at_long_wavelengths": 0.389, "birefringence_at_589_nm": 0.428, "abbe_number": 25, "onset_of_direct_absorption_at_1_per_μm_eV": 4.5, "onset_above_band_gap_eV": 0.18, "onset_of_direct_absorption_at_10_per_μm_eV": 5.07, "direct_absorption_at_589_nm_per_μm": 0, "efficiency_of_an_ideal_solar_cell_0.5_μm_thick_by_direct_absorption_percent": 0.0}, "structure": {"cell": {"a": 5.938, "b": 12.078, "c": 13.427, "beta": 102.74}, "sites": [["Cd", "4e", 0.1279, 0.1579, 0.0233], ["C", "4e", 0.0401, 0.0248, 0.6661], ["C", "4e", 0.1666, 0.6483, 0.1126], ["C", "4e", 0.1837, 0.0046, 0.382], ["C", "4e", 0.2184, 0.5486, 0.1637], ["C", "4e", 0.2205, 0.1061, 0.4306], ["C", "4e", 0.3202, 0.7177, 0.3644], ["C", "4e", 0.4438, 0.5818, 0.5932], ["N", "4e", 0.0485, 0.1767, 0.4338], ["N", "4e", 0.1486, 0.6934, 0.3883], ["N", "4e", 0.3806, 0.1098, 0.9243], ["H", "4e", 0.0737, 0.1032, 0.7057], ["H", "4e", 0.3008, 0.7083, 0.1093], ["H", "4e", 0.3276, 0.5501, 0.8807], ["H", "4e", 0.3949, 0.5302, 0.2018], ["H", "4e", 0.3922, 0.1326, 0.4693], ["S", "4e", 0.2014, 0.5446, 0.6233], ["S", "4e", 0.4451, 0.2465, 0.6719]], "relaxed_in": "r²SCAN+rVV10", "starting_structure": "a measured one from the Crystallography Open Database"}, "ground_state": {"method": "r²SCAN+rVV10", "program": "dft", "energy_above_hull_meV_per_atom": 251, "magnetic_order": "none"}, "notes_on_the_results": {"notes": ["Every transition is moved up by 0.86 eV, which makes the least direct gap 4.33 eV, as in HSE06. That is also its band gap, to within 0.02 eV.", "The transition across r²SCAN+rVV10's least direct gap, at a point near k = (0.5, 0.3, 0), is weak: its Kane energy 2|p|²/m is 0.02 eV, as a mean over polarisations. That is summed over the 2 transitions within about 0.03 eV of the lowest. The first transition at that point whose mean Kane energy is 1 eV or more lies 1.32 eV higher.", "The polarisations' onsets lie close together: their spread, from where one reaches 1 per μm to where all do, is 0.05 eV.", "Up to 11 eV, the mean ε₂, smoothed by 0.1 eV, has a peak of 10 at 6.5 eV.", "The onsets share the error of HSE06's gap. In our tests on crystals other than halides to which it gave 4 to 6 eV, HSE06 missed 14 measured band gaps by 0.4 eV on average, nearly always too narrow, and 28 edges of absorption by as much, either way."]}, "run_times": {"this_property": ["HSE06 single point with band energies (72 atoms, 6 k-points, bands at 11 k-points): 50 s on 32 vCPUs (AMD EPYC).", "r²SCAN+rVV10 single point with independent-particle optics (72 atoms, 20 k-points, 365 bands, k·p interpolation between the k-points): 64 s on 16 vCPUs (AMD EPYC).", "r²SCAN+rVV10 single point with independent-particle optics (72 atoms, 20 k-points, 1 k-point for the optics, 109 empty bands): 52 s on 16 vCPUs (AMD EPYC).", "Together these used 58 vCPU-minutes."]}}